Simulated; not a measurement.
{"material": "amorphous Ge₂₄Te₄₄Se₃₂", "nominal_atomic_percent": {"Ge": 24.0, "Se": 32.0, "Te": 44.0}, "how_its_cells_were_made": "A learned potential (a NEP) cooled 6 melts of about 100 atoms (starting temperature 1200 K) at 0.7 K/ps, under 0.3 GPa, and another, PET-MAD, annealed them. VASP, in r²SCAN+rVV10 without spin, then relaxed each glass's atoms and volume at 0 K. The melts were cooled under a load, which was chosen to bring six trial glasses near their measured densities. So fast a quench leaves more disorder than a real glass has, and the composition may really crystallise or unmix.", "cell": "Number 5 of 6. One cell's values scatter about the glass's.", "atoms_in_the_cell": {"Ge": 24, "Se": 32, "Te": 44}, "structure": {"method": "A learned potential's quench, last relaxed in r²SCAN+rVV10 by our DFT code.", "cubic_cell_side_angstrom": 14.989, "positions_angstrom": {"Ge": [[14.45, 5.23, 13.86], [3.5, 7.74, 8.89], [13.47, 0.16, 4.2], [5.51, 9.35, 11.45], [5.27, 1.3, 8.15], [1.83, 10.08, 2.81], [5.97, 4.96, 7.64], [0.35, 1.8, 7.14], [9.7, 0.2, 3.76], [9.07, 1.34, 11.83], [3.58, 2.97, 5.36], [7.54, 12.72, 5.44], [8.28, 3.34, 13.98], [0.16, 8.81, 9.69], [2.84, 6.09, 0.24], [2.39, 13.15, 0.81], [10.88, 6.23, 13.63], [4.81, 11.47, 4.07], [13.45, 10.67, 12.66], [13.35, 13.57, 11.47], [12.7, 3.57, 4.98], [2.06, 3.11, 13.35], [12.52, 1.45, 10.23], [4.89, 10.63, 14.92]], "Se": [[13.37, 14.27, 9.21], [13.12, 0.63, 12.55], [4.04, 9.36, 3.28], [12.47, 5.33, 0.15], [1.54, 10.96, 0.59], [11.41, 14.93, 5.41], [1.53, 3.7, 6.32], [3.97, 4.13, 14.35], [7.41, 3.07, 11.75], [9.76, 2.42, 2.81], [2.15, 8.13, 10.79], [4.93, 4.93, 5.5], [0.18, 12.26, 12.36], [13.87, 5.63, 4.53], [10.95, 5.06, 11.5], [5.13, 9.49, 9.07], [1.65, 4.4, 11.4], [10.13, 0.68, 9.89], [1.05, 7.02, 13.96], [4.32, 0.83, 6.0], [13.61, 2.29, 3.18], [7.69, 0.08, 5.05], [4.46, 5.58, 9.4], [7.04, 2.9, 8.12], [13.68, 8.53, 11.56], [3.95, 10.71, 12.66], [8.12, 14.34, 12.88], [0.26, 14.86, 5.74], [11.62, 11.93, 11.78], [10.41, 2.29, 13.58], [0.34, 3.33, 14.97], [7.05, 11.68, 3.3]], "Te": [[5.29, 6.89, 12.34], [0.42, 11.2, 8.71], [3.53, 13.6, 3.14], [2.21, 5.85, 2.79], [0.35, 8.01, 2.57], [7.87, 10.36, 11.74], [6.36, 3.18, 2.79], [10.1, 3.89, 4.83], [2.26, 0.57, 12.85], [14.8, 6.87, 8.0], [6.71, 14.22, 8.88], [5.22, 12.27, 6.56], [2.07, 7.83, 6.71], [13.17, 11.42, 7.15], [13.95, 9.77, 5.08], [9.74, 12.03, 6.7], [8.79, 9.89, 8.26], [11.92, 14.44, 0.69], [4.94, 12.94, 10.58], [10.61, 8.82, 13.98], [11.12, 9.15, 9.71], [12.02, 7.19, 5.32], [9.25, 9.28, 3.14], [6.94, 1.7, 0.55], [0.71, 14.95, 0.16], [12.95, 9.72, 0.06], [1.24, 0.67, 9.33], [8.61, 5.74, 14.83], [9.64, 13.45, 1.84], [3.5, 2.23, 9.76], [11.45, 6.5, 9.28], [11.23, 7.51, 2.66], [4.98, 7.66, 14.99], [7.94, 6.65, 7.53], [14.07, 4.49, 11.4], [13.0, 2.9, 7.51], [4.87, 13.77, 0.32], [7.53, 10.51, 14.48], [7.22, 7.42, 3.45], [1.01, 11.73, 4.62], [6.37, 8.22, 5.9], [3.56, 2.96, 2.71], [5.62, 14.78, 12.57], [13.79, 13.27, 2.42]]}}, "density": {"method": "The volume that VASP's r²SCAN+rVV10 gave after the learned potential's quench.", "known_error": "It was about 4% under the measured density in 32 chalcogenide glasses and films.", "g_per_cm3": 4.87}, "thermal_conductivity": {"method": "Calculated by the harmonic theory of Allen and Feldman, in r²SCAN+rVV10 without spin, by our plane-wave PAW DFT code. That relaxed the cell's atoms again at its volume, to 0.003 eV/Å, and found its force constants by perturbation theory, at 300 eV and Γ. They were interpolated to 4×4×4 wavevectors, with the long-ranged forces of the Born charges. A mode's diffusivity sums its couplings to the others by the heat flux, and we gave that sum's delta function a Gaussian's standard deviation of 0.32 meV, which is four spacings of the lower half of the modes. The modes have Bose–Einstein statistics, and the structure is frozen at every temperature. Anharmonicity, the long free paths of sound waves, any electrons' heat and a film's interfaces are left out.", "known_error": "It usually reads low, and it failed its check on changes. For about 35 chalcogenide glasses and films at room temperature, it gave a median of about 0.75 of the measured value, and 0.6 to 1.15 for eight in ten. Most bulk selenides read about 0.7, as did Ge₂Sb₂Te₅, the best-measured film, while one laboratory's films and two Te-rich glasses mostly read high. It followed the changes among bulk Ge–Ga–Se glasses, but among like tellurides it did worse than assuming none. Other temperatures are unchecked, and many such glasses soften or crystallise below 600 K.", "at_300_k_w_per_m_k": 0.124, "along_x_y_and_z_at_300_k_w_per_m_k": [0.127, 0.135, 0.108], "by_temperature_w_per_m_k": {"100 K": 0.115, "150 K": 0.12, "200 K": 0.122, "250 K": 0.123, "300 K": 0.124, "400 K": 0.124, "500 K": 0.124, "600 K": 0.125}}, "dielectric_response": {"method": "Perturbation theory in r²SCAN+rVV10 by our DFT code, on one shifted k-point, with the ions' part from the harmonic modes at Γ. One soft mode can dominate that part in a cell.", "known_error": "These weren't checked against measurements, and defect levels in a quenched cell's gap can inflate them. In 99 chalcogenide cells the electronic constant was a median 6% above that of a method in VASP, and the static one 9%. In this cell, the program warned that the k-points may be too few for this response.", "electronic_dielectric_constant": 10.0, "static_dielectric_constant": 16.4, "mean_born_charges_e": {"Ge": 2.41, "Se": -1.63, "Te": -0.13}}, "run_times": ["r²SCAN+rVV10 relaxation, perturbation theory with a field and Allen–Feldman sums in our DFT code (100 atoms): 2,867 s on 16 vCPUs (AMD EPYC)."]}